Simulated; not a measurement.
{"formula": "MgFe3C", "space_group": "R-3m", "property": "band gap", "method": {"name": "HSE06, without phonons or spin–orbit coupling", "program": "dft", "known_error": "In our tests HSE06 closed several narrow gaps, of up to 0.3 eV, and an optical one of 0.75 eV. A zero can also be false where the real crystal has a lower symmetry."}, "notes": ["The remaining notes are on the crystal's structure and ground state.", "r²SCAN puts the magnetic metals Cr, Fe and Co too low in energy beside many of their compounds, so one that has been made can seem unstable, most of all where that element is among its competing phases.", "r²SCAN can give a metal moments that are too large, or that the real one lacks, and can choose the wrong order."], "structure": {"cell": {"a": 5.391, "c": 7.082}, "sites": [["Mg", "3a", 0, 0, 0], ["Fe", "9e", 0.5, 0, 0], ["C", "3b", 0, 0, 0.5]], "relaxed_in": "r²SCAN", "starting_structure": "a calculated one, made by putting other elements into a structure from the Materials Project or the Crystallography Open Database and relaxing it with the learned potential PET-OMat"}, "values": {"band_gap_eV": 0.0}, "ground_state": {"method": "r²SCAN", "program": "dft", "energy_above_hull_meV_per_atom": 127, "band_gap_eV": 0.0, "magnetic_order": "antiferromagnetic"}, "notes_on_the_results": {"notes": ["The remaining notes are on the crystal's structure and ground state.", "The crystal's relaxation began in space group Pm-3m with 5 atoms in the primitive cell, and didn't keep that symmetry."]}, "run_times": {"this_property": ["HSE06 single point with band energies (10 atoms, 5×5×5 k-mesh, bands at 10 k-points, spin-polarised): 4.7 min on 16 vCPUs (AMD EPYC).", "HSE06 single point, with its SCF unconverged (10 atoms, 5×5×5 k-mesh, spin-polarised): 46 s on 16 vCPUs (AMD EPYC).", "HSE06 single point (10 atoms, 5×5×5 k-mesh, spin-polarised): 2.3 min on 16 vCPUs (AMD EPYC).", "Together these used 2.1 vCPU-hours."]}}